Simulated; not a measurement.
{"formula": "Sn3N4", "space_group": "Fd-3m", "property": "self-trapping of a carrier as a small polaron", "of": {"carrier": "electron"}, "method": {"name": "r²SCAN supercell at one k-point, searched from several distortions in PBEsol, with the carrier's self-interaction avoided by taking its energy from an orbital of the distorted, neutral cell and its forces from a run with a twentieth of it", "program": "VASP 6.6.1, with our DFT code for the permittivities", "known_error": "In 34 cases in oxides and halides, of which only three were free holes, it agreed with measurement on whether a carrier traps itself."}, "notes": ["A starting distortion around a single atom was calculated for Sn, and for no other element.", "The values leave out spin–orbit coupling."], "structure": {"origin_choice": 2, "cell": {"a": 9.037}, "sites": [["Sn", "8a", 0.125, 0.125, 0.125], ["Sn", "16d", 0.5, 0.5, 0.5], ["N", "32e", 0.259, 0.259, 0.259]], "relaxed_in": "r²SCAN", "starting_structure": "a calculated one from the Materials Project"}, "values": {"trapping_energy_eV": 0.0}, "ground_state": {"method": "r²SCAN", "program": "our DFT code", "energy_above_hull_meV_per_atom": 89, "magnetic_order": "none"}, "notes_on_the_results": {"notes": ["The supercell has 84 atoms, and its images lie 11.1 Å apart. In that cell, at one mean-value k-point, away from Γ, VASP relaxed three starting distortions with PBEsol, in which none bound the electron, and then the likeliest of them with r²SCAN. In r²SCAN, at that k-point, the undistorted cell's lowest empty orbital is 56% on N and 44% on Sn, counting only what lies within spheres about the atoms, which would miss much of it if it is s-like.", "No self-trapped electron was found. From the likeliest starting structure it spread too far to count as localised in both functionals, even when the forces that it exerts on the atoms were artificially increased. So the trapping energy is given as 0. A large polaron, wider than the cell, isn't ruled out.", "The remaining notes are on the crystal's structure and ground state.", "At its size, the gap in r²SCAN is typically 20 to 40% too narrow, by our tests, and can be under half the real one."]}, "run_times": {"this_property": ["Our DFT code, r²SCAN DFPT Γ-point phonons, permittivity and Born charges with their ground state (14 atoms, 5×5×5 k-mesh, 7×7×7 k-mesh for the density and further k-points of its own for the field's response): 85 s on 4 vCPUs (AMD EPYC 9R45)."]}}